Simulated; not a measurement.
{"formula": "TaPtAl", "space_group": "F-43m", "property": "effective masses", "method": {"name": "r²SCAN without spin–orbit coupling or phonons, as the bare bands' conductivity masses, averaged over each edge's carriers at 300 K", "program": "The DFT code and BoltzTraP2 26.3.1", "known_error": "In our tests against HSE06 with spin–orbit coupling, r²SCAN's mean masses were 8% off for the electrons of 12 semiconductors and 13% off for the holes of nine, which were mostly too light."}, "notes": ["The distance to the next band is the least at one k-point, among the states within 0.1 eV of the edge.", "Spin–orbit coupling on its heavy atoms can change the masses markedly.", "Spin–orbit coupling splits a degenerate valence top, and in our tests on nine cubic crystals made the holes' density-of-states mass 1.8 times lighter.", "The remaining notes are on the crystal's structure and ground state.", "In an intermetallic compound, boride, carbide or silicide of a transition metal, the gap in r²SCAN can be too wide as well as too narrow.", "With spin–orbit coupling a gap in r²SCAN is usually too narrow, so it needn't be nearer the real one than the gap without."], "caution": "Some of these results are doubtful; see the notes after them.", "values": {"electron_mass_mₑ": 0.21, "electron_density_of_states_mass_mₑ": 0.53, "effective_density_of_conduction_states_at_300_K_per_cm3": 9.8e+18, "conduction_bottom_at": "X", "distance_to_the_next_conduction_band_eV": 0.47, "hole_mass_mₑ": 0.34, "hole_density_of_states_mass_mₑ": 3.1, "effective_density_of_valence_states_at_300_K_per_cm3": 1.4e+20, "valence_top_at": "X", "distance_to_the_next_valence_band_eV": 0.0}, "structure": {"cell": {"a": 6.035}, "sites": [["Ta", "4a", 0, 0, 0], ["Pt", "4c", 0.25, 0.25, 0.25], ["Al", "4b", 0.5, 0.5, 0.5]], "relaxed_in": "r²SCAN", "starting_structure": "a calculated one from the Alexandria database"}, "ground_state": {"method": "r²SCAN", "program": "dft", "energy_above_hull_meV_per_atom": 26, "magnetic_order": "none"}, "notes_on_the_results": {"notes": ["Two bands meet at the valence top, to within 5 meV.", "With spin–orbit coupling the valence top is at W, so the holes' masses may differ from these."]}, "run_times": {"this_property": ["r²SCAN single point with band energies, 7 runs (3 atoms, 432 k-points): from 4 s (bands at 1 k-point) to 10 s (bands at 320 k-points) on 4 vCPUs (AMD EPYC), summing to 53 s.", "BoltzTraP2, band interpolation and Boltzmann transport (3 atoms, 3 bands, 618 irreducible k-points): 38 s on 4 vCPUs (Intel Xeon).", "Together these used 6.1 vCPU-minutes."]}}